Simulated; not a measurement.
{"material": "ZnO with Ge on 4.17% of the cation sites and compensating vacancies on 4.17% of the cation sites, stress-free", "series": ["ZnO with 2 X on cation sites and 2 cation vacancies, in a cell of 48 formula units, stress-free: the element X changes", "ZnO with n Ge on cation sites and n cation vacancies, in a cell of 48 formula units, stress-free: the number n changes"], "method": "Plane-wave PAW DFT in our DFT code, with static nuclei, in a neutral periodic cell of 48 formula units, Zn44Ge2O48. Structures were searched with the learned potential PET-MAD, which also proposed the steps, and relaxed on r²SCAN+rVV10's forces at the k-point (¼, ¼, ¼). Values in r²SCAN, PBEsol and LDA are each relaxed again in that functional, on its own lattice, and HSE06's are single points on the r²SCAN+rVV10 structures. Energies, gaps and charges are taken on four k-points that include Γ, after a search for lower electronic states, which also tries spin in the main method, and in the others if the gap is narrow. A gap is between the last filled and the first empty level there, a defect's included. The smooth cutoff is centred at 570 eV, or 510 eV in HSE06. The cell's size and c/a are free, and it keeps its hexagonal shape. The cations are in one fixed quasi-random arrangement. Coordinations are Hoppe's effective ones, with their weighted bond lengths. The dopants' and vacancies' sites aren't searched again in the reversed state, so it can differ in energy. Uniform reversal is a climbing elastic band on which the columns of atoms along c are held in step. The atoms are otherwise free. A barrier is its top over the starting state. That top wasn't tested for a second unstable direction, so a lower way may lie beside it. The polarisation is half the charge that a reversal moves along c, by Berry phases. Those phases, and the images' and the reversed state's energies, are at (¼, ¼, ¼). The steepest slope is the field along c at which the band's own path would run downhill throughout. Nothing is relaxed in a field, so it only estimates the intrinsic coercive field. Real films switch by nuclei and moving walls, at lower fields. The free path holds no atoms, and its barrier depends on the cell's size. It was searched with PET-MAD, on which its way between the saddles rests. The other methods have only the saddle that is highest in the main one.", "known_errors": ["The checks against measurements give mean differences, for r²SCAN+rVV10 unless another method is named. Our marks were set beforehand. A value's is in brackets, and changes between compositions or stresses have to be within 50% of their size, with 80% going the right way.", "The polarisation, against the remanent one of AlScN, AlBN, AlYN, AlGdN, GaScN and ZnMgO films: 7% off on 15 values (mark 10%); the changes are 37% off; 6 of 6 go the right way. This met our marks.", "The steepest slope of a uniform reversal's energy against its polarisation, in stress-free cells, against alloy films' coercive fields: 4.0 times as large on 9 values (mark 50%). This missed our marks. In clamped AlScN it's 6 times. Films switch by nuclei and moving walls.", "That slope's relative changes, against those of coercive fields: the changes are 39% off; 12 of 14 go the right way. This met our marks.", "Barriers have no measured values. Other dopants weren't checked, nor the effects of vacancies.", "VASP's r²SCAN+rVV10 differs by 1% on 6 barriers (of 228 meV per formula unit on average).", "In undoped crystals, on 24 barriers (of 409 meV per formula unit on average), the differences from the RPA are 3% for r²SCAN+rVV10, 4% for r²SCAN, 8% for PBEsol, 4% for LDA and 2% for HSE06.", "The free path is searched twice, the second time harder, and the lower sound one is kept. ", "Our DFT code warns that the Berry phases' mesh is coarse, but 2×2×4 k-points changed 7 polarisations by 0.2% at most.", "Another quasi-random arrangement of the dopants changed 12 uniform barriers by 4% on average, and 19 meV per formula unit at most."], "starting_state": {"r²SCAN+rVV10": {"a_A": 3.225, "c_A": 5.186, "c_over_a": 1.608, "mean_u": 0.3814, "least_and_most_buckling_of_a_column_A": [0.46, 0.74], "volume_per_cation_site_A3": 23.35, "by_element": {"Zn": {"coordination": 3.9, "bond_A": 1.963, "bader_charge_e": 1.29}, "Ge": {"coordination": 3.9, "bond_A": 1.77, "bader_charge_e": 2.42}, "O": {"coordination": 3.7, "bond_A": 1.948, "bader_charge_e": -1.29}}}, "gap_eV": {"r²SCAN+rVV10": 1.06, "HSE06": 2.34}}, "uniform_reversal": {"by the layered hexagonal structure": {"motion": "Each buckled layer flattens, and buckles the other way.", "barrier_meV_per_formula_unit": {"r²SCAN+rVV10": 79.1, "r²SCAN": 90.6, "PBEsol": 91.0, "LDA": 89.9, "HSE06": 102.5}, "polarisation_uC_per_cm2": {"r²SCAN+rVV10": 84.7, "r²SCAN": 84.2, "PBEsol": 84.8, "LDA": 87.3}, "steepest_slope_as_a_field_there_and_back_MV_per_cm": {"r²SCAN+rVV10": [14.4, 14.4], "r²SCAN": [16.3, 16.3], "PBEsol": [15.9, 15.9], "LDA": [15.7, 15.7]}, "reversed_state's_energy_meV_per_formula_unit": {"r²SCAN+rVV10": 0.0, "r²SCAN": 0.0, "PBEsol": 0.0, "LDA": 0.0}, "r²SCAN+rVV10": {"anions'_mean_travel_against_the_cations_A": 1.24, "effective_charge_of_an_anion_over_that_travel_e": -1.99, "images": {"charge_switched_uC_per_cm2": [0.0, 5.7, 13.1, 23.7, 38.2, 57.5, 82.6, 109.8, 130.5, 145.7, 156.3, 163.8, 169.5], "energy_meV_per_formula_unit": [0.0, 5.7, 20.7, 41.3, 61.5, 75.7, 79.4, 76.5, 62.4, 41.5, 20.8, 5.7, 0.0], "largest_force_left_eV_per_A": 0.03}}, "top": {"r²SCAN+rVV10": {"a_A": 3.407, "c_A": 4.435, "c_over_a": 1.302, "mean_u": 0.4973, "least_and_most_buckling_of_a_column_A": [0.01, 0.02], "volume_per_cation_site_A3": 22.29, "by_element": {"Zn": {"coordination": 4.4, "bond_A": 2.017, "bader_charge_e": 1.31}, "Ge": {"coordination": 4.5, "bond_A": 1.836, "bader_charge_e": 2.45}, "O": {"coordination": 4.2, "bond_A": 2.003, "bader_charge_e": -1.31}}}, "gap_eV": {"r²SCAN+rVV10": 1.25, "HSE06": 2.57}}}}, "lowest_free_path_found": {"search": "PET-MAD relaxed 10 paths, towards 1 reversed state. The one that was kept, by its r²SCAN+rVV10 top, began as the route by the layered hexagonal structure, taken by single columns. It has 21 high summits in PET-MAD, of which r²SCAN+rVV10 refined 2.", "barrier_meV_per_formula_unit": {"r²SCAN+rVV10": 42.1, "r²SCAN": 37.1, "PBEsol": 36.3, "LDA": 42.1, "HSE06": 30.2}, "r²SCAN+rVV10": {"barrier_eV_per_cell": 2.02, "barrier_over_the_lowest_uniform_one": 0.53, "columns_at_the_top": {"under a fifth of the way": 13, "on their way": 1, "over four fifths of the way": 10}}, "top": {"r²SCAN+rVV10": {"a_A": 3.25, "c_A": 5.21, "c_over_a": 1.603, "mean_u": 0.4832, "least_and_most_buckling_of_a_column_A": [-0.73, 0.73], "volume_per_cation_site_A3": 23.83, "by_element": {"Zn": {"coordination": 3.9, "bond_A": 1.959, "bader_charge_e": 1.3}, "Ge": {"coordination": 3.9, "bond_A": 1.769, "bader_charge_e": 2.44}, "O": {"coordination": 3.7, "bond_A": 1.944, "bader_charge_e": -1.29}}}, "gap_eV": {"r²SCAN+rVV10": 1.16, "HSE06": 2.43}}}, "changes": {"from": "ZnO, stress-free", "the barrier to uniform reversal by the layered hexagonal structure, in meV per formula unit": {"r²SCAN+rVV10": -28.5, "r²SCAN": -28.2, "PBEsol": -30.7, "LDA": -34.5, "HSE06": -28.7, "methods_agree_on_the_sign": "yes"}, "the barrier on the lowest free path found, in meV per formula unit": {"r²SCAN+rVV10": -24.8, "r²SCAN": -24.8, "PBEsol": -23.5, "LDA": -25.1, "HSE06": -25.5, "methods_agree_on_the_sign": "yes"}, "the polarisation that reverses by the layered hexagonal structure, in μC/cm²": {"r²SCAN+rVV10": -0.7, "r²SCAN": -0.7, "PBEsol": -0.8, "LDA": -1.0, "methods_agree_on_the_sign": "yes"}}, "r²SCAN+rVV10_structure_at_the_top_by_the_layered_hexagonal_structure": {"cell_A": [[10.22, 0.0, 0.0], [0.0, 11.801, 0.0], [0.0, 0.0, 8.87]], "fractional_positions": {"Zn": "0.9961 0.9986 0.9702; 0.1641 0.2508 0.9710; 0.9983 0.1653 0.2200; 0.1683 0.4190 0.2203; 0.9963 0.9985 0.4703; 0.1638 0.2488 0.4713; 0.9988 0.1650 0.7206; 0.1686 0.4175 0.7215; 0.0012 0.5014 0.9699; 0.1730 0.7489 0.9717; 0.0036 0.6680 0.2201; 0.1638 0.9160 0.2138; 0.0016 0.5013 0.4703; 0.1698 0.7512 0.4723; 0.0039 0.6679 0.7204; 0.1663 0.9179 0.7298; 0.3396 0.9975 0.9879; 0.5023 0.2499 0.9691; 0.3329 0.1728 0.2141; 0.4976 0.4189 0.2185; 0.5021 0.2478 0.4718; 0.3325 0.1662 0.7298; 0.4977 0.4163 0.7215; 0.3336 0.5063 0.9719; 0.5009 0.7544 0.9752; 0.3460 0.6731 0.2448; 0.3326 0.4994 0.4712; 0.3430 0.6709 0.7027; 0.4986 0.9125 0.7144; 0.6568 0.9956 0.9875; 0.8312 0.2487 0.9687; 0.6674 0.1671 0.2196; 0.8361 0.4176 0.2192; 0.6541 0.9933 0.4457; 0.8317 0.2477 0.4703; 0.6662 0.1601 0.7180; 0.8359 0.4157 0.7194; 0.6675 0.4998 0.9605; 0.8341 0.7489 0.9605; 0.8298 0.9154 0.2184; 0.6669 0.4943 0.4761; 0.8355 0.7501 0.4765; 0.6606 0.6688 0.7050; 0.8269 0.9177 0.7185", "Ge": "0.3338 0.0012 0.4593; 0.6664 0.6652 0.2286", "O": "0.9980 0.9977 0.2211; 0.1644 0.2518 0.2205; 0.9991 0.1646 0.4686; 0.1661 0.4138 0.4704; 0.9977 0.9974 0.7166; 0.1660 0.2495 0.7190; 0.9993 0.1651 0.9693; 0.1674 0.4168 0.9687; 0.0007 0.5018 0.2190; 0.1693 0.7520 0.2222; 0.0016 0.6689 0.4662; 0.1771 0.9239 0.4703; 0.0007 0.5015 0.7184; 0.1681 0.7527 0.7188; 0.0024 0.6690 0.9714; 0.1698 0.9204 0.9715; 0.3184 0.0097 0.2500; 0.5002 0.2525 0.2203; 0.3320 0.1579 0.4705; 0.4999 0.4142 0.4671; 0.3247 0.0042 0.6920; 0.4985 0.2494 0.7177; 0.3327 0.1639 0.9719; 0.5012 0.4168 0.9702; 0.3336 0.5020 0.2188; 0.5177 0.7349 0.2052; 0.3256 0.6616 0.4717; 0.4819 0.9309 0.4818; 0.3344 0.5008 0.7215; 0.5060 0.7468 0.7426; 0.3343 0.6688 0.9728; 0.4941 0.9203 0.9454; 0.6741 0.0049 0.2179; 0.8337 0.2527 0.2171; 0.6663 0.1650 0.4690; 0.8353 0.4149 0.4673; 0.6656 0.9976 0.7126; 0.8326 0.2496 0.7191; 0.6656 0.1652 0.9660; 0.8341 0.4168 0.9686; 0.6680 0.5085 0.2164; 0.8227 0.7427 0.2164; 0.6815 0.6567 0.4373; 0.8312 0.9140 0.4655; 0.6672 0.5024 0.7165; 0.8303 0.7460 0.7172; 0.6751 0.6624 0.9952; 0.8313 0.9143 0.9689"}}, "run_times": ["one route's r²SCAN+rVV10 relaxations and elastic bands in our DFT code, with starts and steps from PET-MAD (94 atoms): 566 s on 8 vCPUs (AMD EPYC 9755).", "a search for paths with PET-MAD, and its r²SCAN+rVV10 saddles in our DFT code, 2 runs (94 atoms): 1,855 to 4,878 s each on 16 vCPUs (Intel Xeon 6975P-C).", "r²SCAN+rVV10 single points in our DFT code, with a search for lower electronic states and Bader charges (94 atoms): 770 s on 8 vCPUs (AMD EPYC 9755).", "the phases, bands and saddle relaxed again in r²SCAN, in our DFT code, with steps from PET-MAD (94 atoms): 595 s on 8 vCPUs (AMD EPYC 9755).", "r²SCAN single points in our DFT code, with a search for lower electronic states (94 atoms): 139 s on 8 vCPUs (AMD EPYC 9755).", "the phases, bands and saddle relaxed again in PBEsol, in our DFT code, with steps from PET-MAD (94 atoms): 392 s on 8 vCPUs (AMD EPYC 9755).", "PBEsol single points in our DFT code, with a search for lower electronic states (94 atoms): 363 s on 8 vCPUs (AMD EPYC 9755).", "the phases, bands and saddle relaxed again in LDA, in our DFT code, with steps from PET-MAD (94 atoms): 492 s on 8 vCPUs (AMD EPYC 9755).", "LDA single points in our DFT code, with a search for lower electronic states (94 atoms): 330 s on 8 vCPUs (AMD EPYC 9755).", "HSE06 single points in our DFT code, with a search for lower electronic states (94 atoms): 56 s on one H100.", "r²SCAN+rVV10 single points in our DFT code, with a search for lower electronic states and Berry phases (94 atoms): 234 s on 8 vCPUs (AMD EPYC 9755).", "r²SCAN single points in our DFT code, with a search for lower electronic states and Berry phases (94 atoms): 235 s on 8 vCPUs (AMD EPYC 9755).", "PBEsol single points in our DFT code, with a search for lower electronic states and Berry phases (94 atoms): 139 s on 8 vCPUs (AMD EPYC 9755).", "LDA single points in our DFT code, with a search for lower electronic states and Berry phases (94 atoms): 126 s on 8 vCPUs (AMD EPYC 9755)."]}